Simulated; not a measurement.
{"formula": "CaLaIn4", "space_group": "F-43m", "property": "relaxed structure and formation energy", "method": {"name": "r²SCAN", "program": "dft", "known_error": "On alloys and other crystals with few anions or none in our tests, it missed measured formation enthalpies by 0.05 eV per atom and volumes by 1.5% on average. Its competing phases and elements may have used any of our builds. Put on one zero, their energies agreed within 0.13 meV per atom in nine of ten, but about one magnetic run in fifty ended in another state."}, "notes": ["A learned potential took the relaxation's first steps, and DFT finished it. No distortion of lower symmetry was looked for, except any that an order of spins or orbitals brings, so the crystal may be unstable against one.", "The hull is built from a list of measured and predicted phases of these elements, in the same method. Most of those were relaxed by a learned potential and then loosely by DFT, which in a few left the potential's cell as it was.", "The states at the Fermi level are averaged over about 0.1 eV.", "The formation energy is relative to fcc Ca, double hcp La and tetragonal In.", "Our list of phases has no other structure of this formula, so none was compared."], "values": {"formation_energy_eV_per_atom": -0.527, "energy_above_hull_meV_per_atom": 105, "cohesive_energy_eV_per_atom": 3.13, "band_gap_eV": 0.0, "states_at_fermi_level_per_eV_per_atom": 0.7, "unenhanced_sommerfeld_coefficient_mJ_per_K2_per_mol_of_atoms": 1.65, "density_g_per_cm3": 6.52, "volume_Å3_per_atom": 27.09, "magnetic_order": "none", "dimensions_of_bonding": 3, "is_polar": false, "nearest_neighbours_Å": {"In–In": 3.06, "Ca–In": 3.59, "La–In": 3.59}, "neighbours": {"Ca": "12 In at 3.59 Å and 4 La at 3.75 Å", "La": "12 In at 3.59 Å and 4 Ca at 3.75 Å", "In": "6 In at 3.06 Å, 3 Ca at 3.59 Å and 3 La at 3.59 Å [icosahedron]"}, "lowest_mixture_of_other_formulas": [{"formula": "CaIn2", "space_group": "P6_3/mmc", "share_of_atoms": 0.5, "formation_energy_eV_per_atom": -0.594, "structure_is_from": "the Materials Project"}, {"formula": "LaIn2", "space_group": "Imma", "share_of_atoms": 0.5, "formation_energy_eV_per_atom": -0.67, "structure_is_from": "the Materials Project"}], "energy_above_that_mixture_meV_per_atom": 105}, "structure": {"cell": {"a": 8.663}, "sites": [["Ca", "4a", 0, 0, 0], ["La", "4c", 0.25, 0.25, 0.25], ["In", "16e", 0.625, 0.625, 0.625]], "relaxed_in": "r²SCAN", "before_relaxation": {"source": "a calculated one from the Alexandria database", "space_group": "F-43m", "cell": {"a": 8.709}, "sites": [["Ca", "4a", 0, 0, 0], ["La", "4c", 0.25, 0.25, 0.25], ["In", "16e", 0.6249, 0.6249, 0.6249]]}}, "notes_on_the_results": {"notes": ["No lower state came from starting with parallel or opposed spins."]}, "run_times": {"relaxation_and_ground_state": ["The learned potential PET-MAD, first guess at the structure, which DFT may not use (6 atoms): 12 s on 4 vCPUs (AMD EPYC).", "r²SCAN single point, 7 runs: from 6 s (6 atoms, 6×6×6 k-mesh, light settings) to 26 s (12 atoms, 108 k-points, spin-polarised, light settings) on 4 vCPUs (Intel Xeon), summing to 1.8 min.", "r²SCAN relaxation (6 atoms, 6×6×6 k-mesh, 4 steps): 14 s on 4 vCPUs (Intel Xeon).", "r²SCAN single point with band energies (6 atoms, 7×7×7 k-mesh, bands at 68 k-points): 21 s on 4 vCPUs (Intel Xeon).", "Together these used 10 vCPU-minutes."]}}